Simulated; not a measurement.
{"formula": "Hf6RhSb2", "space_group": "P-62m", "property": "orbital make-up of the electronic states", "method": {"name": "r²SCAN, with Löwdin's projections of the states", "program": "our DFT code", "known_error": "In our tests on 61 crystals, our DFT code and VASP agreed within 0.05 eV on a centre and 1 point on a share nine times in ten, but another choice of orbitals often changes a share by 10 to 60% of itself, and typically moves a centre by 0.1 eV, or by 0.3 for an early metal's d and 0.7 for a metal's p."}, "notes": ["Our DFT code projects the states on free atoms' orbitals, made orthogonal by Löwdin's method, and our own script averages over energy, so counts and shares are approximate.", "A shell's centre is the mean energy of the middle 80% of its filled states, over all its element's atoms, and its marks are the means around their 10% and 90% points. Its count includes its share of the bonds, so a formally empty shell has one too.", "Energies are from the Fermi level, and states are counted down to −12 eV, or −17 for Hf 5d, Sb 5s and Sb 5p. A shell may have gaps between its marks, so its centre is a mean and needn't be a level. Weight in a distant band can pull a mark far out, and the centre too.", "Densities of states are of both spins, and are converged to about 5%, except beside narrow peaks and in dips. Those at the Fermi level are averaged over about 0.1 eV, so beside a steep edge they take in its tail.", "The rest of the states lies in shells that aren't named, such as most elements' outer s, or in no orbital, as between the atoms. Most metals' empty p shells aren't projected on, so their neighbours' counts and shares take in part of that weight.", "These states are calculated without spin–orbit coupling, which would split Hf 5d and Sb 5p."], "values": {"filled_shells": {"Hf 5d": {"electrons_per_atom": 3.1, "centre_eV": -2.03, "lower_mark_eV": -5.3, "upper_mark_eV": -0.4}, "Rh 4d": {"electrons_per_atom": 8.2, "centre_eV": -3.46, "lower_mark_eV": -4.3, "upper_mark_eV": -1.9}, "Sb 5s": {"electrons_per_atom": 1.4, "centre_eV": -10.58, "lower_mark_eV": -11.4, "upper_mark_eV": -7.4}, "Sb 5p": {"electrons_per_atom": 3.6, "centre_eV": -3.97, "lower_mark_eV": -5.9, "upper_mark_eV": -1.6}}, "states_at_the_fermi_level_per_eV_per_atom": 0.51, "mean_states_per_eV_per_atom_in_ranges_from_the_fermi_level": {"−1.5 to 0 eV": 0.88, "−0.3 to 0 eV": 0.57, "0 to 0.3 eV": 0.49, "0 to 1.5 eV": 0.6}, "shares_at_the_fermi_level_percent": {"Hf 5d": 83, "Rh 4d": 6, "Sb 5p": 2, "the rest": 9}, "states_at_the_fermi_level_per_eV_per_atom_of_its_element": {"Hf 5d": 0.63, "Rh 4d": 0.27, "Sb 5s": 0.006, "Sb 5p": 0.044}}, "structure": {"cell": {"a": 7.782, "c": 3.599}, "sites": [["Hf", "3f", 0.4018, 0, 0], ["Hf", "3g", 0.7516, 0, 0.5], ["Rh", "1a", 0, 0, 0], ["Sb", "2d", "1/3", "2/3", 0.5]], "relaxed_in": "r²SCAN", "starting_structure": "a calculated one from the Open Quantum Materials Database"}, "ground_state": {"method": "r²SCAN", "program": "our DFT code", "energy_above_hull_meV_per_atom": 0, "magnetic_order": "none"}, "notes_on_the_results": {"notes": ["Within 1.5 eV of the Fermi level the density of states, per eV and atom and averaged over about 0.1 eV, is highest (1.18) at −0.50 eV. It stays above half of that from −1.83 to −0.18 eV, which reaches beyond those 1.5 eV. Within 1.5 eV of the Fermi level it is lowest (0.47) at +0.30 eV."]}, "run_times": {"this_property": ["Our DFT code, r²SCAN single point with density of states (9 atoms, 360 k-points, 1,800-point k-mesh for the density of states): 42 s on 16 vCPUs (AMD EPYC)."]}}